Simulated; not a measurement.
{"property": "capture of carriers at a defect's level", "host": "4H-SiC", "formula": "SiC", "space_group": "P6_3mc", "defect": "P on a site of C next to a vacancy of C", "symbol": "P_C–v_C", "level": "(0/-1)", "lies_on": "the hexagonal site of C and the hexagonal site of C", "series": ["Capture at the levels of P_C–v_C in 4H-SiC", "Capture at the (0/-1) level of P_C in 4H-SiC, alone and with a neighbouring defect", "Capture at the (0/-1) level of v_C in 4H-SiC, alone and with a neighbouring defect"], "method": "Every value is calculated by DFT, and not measured, in our plane-wave PAW DFT code. Each is under its method's name: the screened hybrid HSE06; DD-r²SCAN, which is r²SCAN with a share of 1/ε∞ = 0.151 of unscreened exact exchange; the middle-range hybrid HISS; or plain r²SCAN, whose gap is too narrow. The cell has 160 sites, on r²SCAN's lattice, with a shifted 2×2×2 k-mesh and smooth cutoffs centred on 390 eV (HSE06, DD-r²SCAN, HISS and r²SCAN). Each charge's start came from a search of many sites, shapes and spins in r²SCAN and HSE06, on an earlier build. HSE06 relaxed those starts. To find two states that a downhill path joins, one charge's structure is then given the other charge and relaxed. Each method relaxed both states at those spins, and followed each along the line through the minima, with closed shells kept unpolarised. Lower electronic states were searched for at both minima's structures, and not at the other points. The points take a looser SCF tolerance than the default, which moved a test's energy by under 0.2 meV. Where the carrier leaves its orbital on the defect, the difference of the two curves is extended as a straight line. Levels have Kumagai and Oba's correction (Phys. Rev. B 89, 195205), and count from that method's own band edges. The ions beyond the cell are added, as a second vibration that a point charge displaces, to the relaxation energies, Huang–Rhys factors, light, barriers and cross-sections. Cross-sections follow Alkauskas, Yan and Van de Walle (Phys. Rev. B 90, 075202), on each method's anharmonic curves. All take HSE06's electron–phonon coupling with the bands within 26 meV of the edge, uncorrected for the cell's charge, and a point charge's Sommerfeld factor at HSE06's harmonic mean mass. That analysis is by our own code. There is no spin–orbit coupling, dispersion term, vibrational entropy or narrowing of the gap by vibrations.", "lab_check": {"result": "This kind missed most of the marks that were set before it was compared with measurements. Only its levels passed. The figures are HSE06's, mostly for Si, Ge and GaN, and no gate oxide or silicon nitride was checked.", "levels": "Passed in HSE06 and DD-r²SCAN, and missed in the other two. 55 of 57 were found, and missed by 0.13 eV on average (10% of the gap), and by up to 0.67. DD-r²SCAN's missed by 0.13, HISS's by 0.18 and r²SCAN's by 0.28. Differences within a host missed by 0.14 eV, which is 90% of their mean size, though those over 0.2 eV had the right sign in 93% of pairs. The only three in oxides (Ga₂O₃ and ZnO) were all about 0.4 eV too shallow (34 to 71% of their depth). HSE06's gaps of GaN and AlN are 8% too narrow, and the other hybrids' 5 to 16% too wide. Oxides' gaps may be further off.", "relaxation_energies": "Missed. 20 were too large by 0.17 eV on average (53% of the measured mean), as an offset and not a factor, and the other hybrids' were larger still. In GaN about 0.07 eV of that comes from how the measured ones are defined. Changes within a host were good to 28%, and those over 0.1 eV had the right sign in 96% of pairs. Ten phonon energies were 37% too low, largely as they leave out the ions beyond the cell.", "light": "Missed. All 16 energies were too low, by 0.45 eV on average (17%; DD-r²SCAN's missed by 12% and HISS's by 11%) and by up to 1.3 in ZnO, though changes over 0.2 eV within a host all had the right sign. Ten widths in GaN were within 11% on average, but their order was unreliable.", "cross_sections": "Missed badly. 30 of 44 got a value. The 16 that release under three times their relaxation energy were off by a median factor of 10, and by up to 10⁵. The other 14 were off by a median factor of about 6,000, and by up to 10¹⁰ or more, nearly all too low, as were all 7 at attractive centres.", "barriers": "Missed. The cross-sections' own had a value for only 11, which missed by 0.02 eV on average, or as much as their size. Of the 16 classical barriers on the curves, 8 were under 0.1 eV, and the rest were 0.12 to 2.3 eV. So a high barrier or a small cross-section here doesn't show that the real capture is slow."}, "known_error": "A random sample, of 69 levels of 25 defects, was repeated in HSE06 in a cell about twice as large, at one k-point. In gaps over 2 eV the levels moved by 0.3% of the gap on average, the relaxation energies by 1.5% of their mean and the barriers by 5% of theirs. In narrower gaps those were 1.3%, 7% and 27%, the last mostly in a few cases. Cross-sections typically moved under twofold, but at worst by over 10⁵ (in Ge). By the later, fuller set of those repeats, about one in nine distances between the minima, and one in seven Huang–Rhys factors, moved by 10% or more. Searching 26 crossings in all coordinates changed their barriers by about 20% of their mean, and lowered 5 by over 0.1 eV. In a small cell, VASP's HSE06 repeated 172 sums of the two relaxation energies to 0.3% of their mean in the wider gaps, and to 0.5% in the narrower. In one more it ended in another electronic state, and was 55% higher. A barrier that rests on an extended curve is rough. Searching 61 defects again, with three times the random moves, found a lower state at 7 of their 183 stable charges (4%).", "definitions": "Q is the mass-weighted distance along the straight line from the higher charge's minimum (x = 0) to the lower's (x = 1). A charge's relaxation energy is its energy at the other's structure above its own minimum. Its phonon energy is from the cell's curvature along Q about that minimum, and its Huang–Rhys factor counts the phonons in its relaxation. A barrier on the curves is the least classical energy at which the two states meet, with the carrier at its band's edge. Tunnelling or a crossing off the line can make a real activation energy far lower, and a repulsive centre's field adds to it. Marcus's is (released − λ)²/4λ, for the mean relaxation energy λ, where the two are within twofold. A capture is inverted if it releases more than the final charge's relaxation energy. Light's energies are vertical ones, between the level and that band's edge. They're given where they lie in the gap and both charges keep the carrier on the defect, and don't show that it glows. A width is at half height, for a Gaussian. It takes one vibration along the line for all those in the cell, and so is narrower than they would give wherever soft and stiff ones both take part. A cross-section is for direct capture by many phonons alone, into one final structure, and is the coefficient over √(3kT/m), with the density-of-states mass. It leaves out capture through excited or hydrogen-like states, other vibrations, Auger capture and light, so a real one can be far larger. The carrier is taken to be in its band, though many oxides trap holes by themselves. A host's atom between the sites, with an empty site beside it, has sometimes just swung aside by about 1 Å, with its bonds whole. A small v is a vacancy.", "notes_with_values_in_HSE06_unless_they_name_another_method": ["Some of these results are doubtful; see the notes after them."], "band_gap_eV": {"HSE06": 3.14, "DD-r²SCAN": 3.5, "HISS": 3.68, "r²SCAN": 2.61}, "level_above_valence_band_eV": {"HSE06": 2.19, "DD-r²SCAN": 2.32, "HISS": 2.5, "r²SCAN": 1.78}, "distance_between_the_minima_u½Å": {"HSE06": 2.74, "DD-r²SCAN": 2.76, "HISS": 3.02, "r²SCAN": 2.64}, "longest_move_of_an_atom_Å": {"HSE06": 0.45, "DD-r²SCAN": 0.46, "HISS": 0.51, "r²SCAN": 0.44}, "part_of_each_relaxation_energy_from_ions_beyond_the_cell_eV": 0.09, "states": [{"charge": 0, "net_spin_μB": 1, "structure_in_HSE06": "One P lies on a 4-fold site of C, with 4 Si at 2.15 to 2.25 Å. A 4-fold site of C is empty, 2.87 Å from the P. Of the host's other atoms, these have drawn together: Si–Si from 3.08 to 2.37 Å.", "relaxation_energy_eV": {"HSE06": 0.6, "DD-r²SCAN": 0.63, "HISS": 0.72, "r²SCAN": 0.55}, "phonon_energy_meV": {"HSE06": 27, "DD-r²SCAN": 29, "HISS": 29, "r²SCAN": 28}, "Huang_Rhys_factor": {"HSE06": 20.0, "DD-r²SCAN": 19.0, "HISS": 23.0, "r²SCAN": 17.0}}, {"charge": -1, "net_spin_μB": 0, "structure_in_HSE06": "One P lies on a 4-fold site of C, with 4 Si at 2.15 to 2.27 Å. A 4-fold site of C is empty, 2.88 Å from the P. Of the host's other atoms, these have drawn together: Si–Si from 3.08 to 2.30 Å, Si–Si from 3.08 to 2.48 Å and Si–Si from 3.08 to 2.43 Å.", "relaxation_energy_eV": {"HSE06": 0.7, "DD-r²SCAN": 0.74, "HISS": 0.82, "r²SCAN": 0.68}, "phonon_energy_meV": {"HSE06": 33, "DD-r²SCAN": 34, "HISS": 34, "r²SCAN": 34}, "Huang_Rhys_factor": {"HSE06": 19.0, "DD-r²SCAN": 20.0, "HISS": 22.0, "r²SCAN": 18.0}}], "electron_capture": {"reaction": "P_C–v_C(0) + e⁻ → P_C–v_C(-1)", "centre": "neutral", "energy_released_eV": {"HSE06": 0.95, "DD-r²SCAN": 1.18, "HISS": 1.19, "r²SCAN": 0.82}, "barrier_on_the_curves_eV": {"HSE06": 0.04, "HISS": 0.09, "r²SCAN": 0.01}, "Marcus's_barrier_eV": {"HSE06": 0.03, "DD-r²SCAN": 0.09, "HISS": 0.06, "r²SCAN": 0.02}, "emitted_light_eV": {"HSE06": 0.25, "DD-r²SCAN": 0.44, "HISS": 0.36, "r²SCAN": 0.15}, "its_width_at_0_K_eV": {"DD-r²SCAN": 0.35}, "absorbed_light_that_frees_the_carrier_eV": {"HSE06": 1.55, "DD-r²SCAN": 1.82, "HISS": 1.91, "r²SCAN": 1.38}, "direct_multiphonon_cross_section_at_300_K_cm²": {"HSE06": 2.1e-15, "DD-r²SCAN": 5e-16, "HISS": 9.2e-16}, "its_range_among_the_hybrids_in_decades": 0.6, "in_HSE06": {"coupling_eV_per_u½Å": 0.12, "coupling_taken_at": "P_C–v_C(0)", "Sommerfeld_factor_at_300_K": 1.0, "coefficient_at_300_K_cm³_per_s": 4e-08, "cross_section_cm²": {"150 K": 1.7e-15, "450 K": 2.4e-15}, "its_activation_energy_near_300_K_eV": 0.01}}, "hole_capture": {"reaction": "P_C–v_C(-1) + h⁺ → P_C–v_C(0)", "centre": "attractive", "energy_released_eV": {"HSE06": 2.19, "DD-r²SCAN": 2.32, "HISS": 2.5, "r²SCAN": 1.78}, "barrier_rests_on_an_extended_curve_in": "HSE06, DD-r²SCAN and r²SCAN", "barrier_on_the_curves_eV": {"HSE06": "1.8 to over 2.5, by where the extension begins", "HISS": "not found, as the level stops moving"}, "Marcus's_barrier_eV": {"HSE06": 0.91, "DD-r²SCAN": 0.96, "HISS": 0.96, "r²SCAN": 0.56}, "emitted_light_eV": {"HSE06": 1.59, "DD-r²SCAN": 1.69, "HISS": 1.77, "r²SCAN": 1.23}, "its_width_at_0_K_eV": {"HISS": 0.3}, "absorbed_light_that_frees_the_carrier_eV": {"HSE06": 2.89, "DD-r²SCAN": 3.06, "HISS": 3.32, "r²SCAN": 2.46}, "doubts_on_the_cross_section": "An attractive centre often captures much faster through its hydrogen-like states.", "direct_multiphonon_cross_section_at_300_K_cm²": {"DD-r²SCAN": 6.5e-23, "r²SCAN": 2.5e-19}, "in_HSE06": {"coupling_eV_per_u½Å": 0.033, "coupling_taken_at": "P_C–v_C(0)", "Sommerfeld_factor_at_300_K": 13.0}}, "agreement_between_methods": {"the_level_lies": {"in the gap's upper half": "HSE06, DD-r²SCAN, HISS and r²SCAN"}, "the_lower_barrier_on_the_curves_is": {"the electron's": "DD-r²SCAN and r²SCAN"}, "the_electron's_capture_is": {"inverted": "HSE06, DD-r²SCAN, HISS and r²SCAN"}, "the_hole's_capture_is": {"inverted": "HSE06, DD-r²SCAN, HISS and r²SCAN"}, "range_of_λ_among_the_hybrids_as_percent_of_its_mean": 17}, "atoms_in_HSE06": {"orbital_that_takes_the_carrier": "By Löwdin's projections at x = 0.5 and one k-point, which can make like atoms differ, it has 29% on Si3 (mostly p), 17% on Si2 (mostly p), 9% on Si1 (mostly p) and 8% on C1 (mostly p), and 6% on the half of the atoms that is furthest from the defect.", "bonds_and_near_distances_that_change_most_Å_from_0_to_-1": ["Si1–Si3 2.865 → 2.433", "Si2–Si1 2.853 → 2.480", "Si1–C1 1.942 → 2.245", "Si1–C2 1.957 → 2.196", "Si2–Si3 3.067 → 3.175", "Si4–Si1 2.367 → 2.300", "C3–Si3 1.897 → 1.941", "Si4–Si2 3.200 → 3.222"], "shortest_distances_between_a_vacancy's_neighbours_Å": ["Si–Si 2.37 → 2.30 (3.08 in the perfect crystal)", "Si–Si 2.86 → 2.43 (3.08 in the perfect crystal)", "Si–Si 2.85 → 2.48 (3.08 in the perfect crystal)", "Si–Si 3.07 → 3.17 (3.08 in the perfect crystal)", "Si–Si 3.20 → 3.22 (3.08 in the perfect crystal)", "Si–Si 3.20 → 3.22 (3.08 in the perfect crystal)"], "columns": "atom | place at x = 0, in Å from the defect's middle | move to x = 1, in Å | moments at x = 0 and 1, in μB", "nearest_atoms": ["P1 | 1.44 -0.02 0.01 | 0.01 -0.01 0.00 | 0.01 0.00", "Si1 | -0.52 -0.92 0.65 | -0.20 0.35 -0.21 | 0.11 0.00", "Si2 | -1.38 0.03 -1.90 | 0.04 -0.09 -0.01 | 0.15 0.00", "Si3 | -1.39 1.80 0.60 | 0.06 -0.04 0.09 | 0.25 0.00", "Si4 | -2.88 -1.02 0.73 | -0.07 0.01 -0.01 | 0.04 0.00", "Si5 | 1.64 2.01 0.69 | 0.01 -0.01 -0.01 | 0.01 0.00", "Si6 | 1.64 0.02 -2.15 | 0.01 -0.01 0.00 | 0.01 0.00", "Si7 | 3.29 -0.96 0.69 | 0.00 0.00 -0.01 | 0.00 0.00", "C1 | 0.03 -2.66 -0.02 | -0.01 0.02 -0.03 | 0.03 0.00", "C2 | 0.03 -0.87 2.53 | -0.03 0.04 -0.03 | 0.02 0.00", "C3 | -2.95 2.69 -0.01 | 0.03 -0.04 0.02 | 0.02 0.00"]}, "curves_in_HSE06": {"columns": "x | Q in u½Å | the cell's energy in eV above its own minimum, of P_C–v_C(0) | of P_C–v_C(-1). Brackets mark a point that the curve leaves out, as one charge's electrons are changing their state there or before it, and a dash one that wasn't obtained.", "points": ["-1.50 | -4.10 | 2.600 | (3.903)", "-1.16 | -3.17 | 1.424 | (2.691)", "-0.83 | -2.27 | 0.646 | 1.824", "-0.50 | -1.36 | 0.201 | 1.214", "0.00 | 0.00 | 0.000 | 0.610", "0.25 | 0.68 | 0.037 | 0.382", "0.50 | 1.37 | 0.140 | 0.192", "0.75 | 2.05 | 0.304 | 0.055", "1.00 | 2.74 | (0.514) | 0.000", "1.41 | 3.87 | (0.945) | 0.207", "1.68 | 4.61 | – | 0.634", "1.98 | 5.41 | – | 1.424", "2.27 | 6.21 | – | 2.612"]}, "host_crystal": {"primitive_cell_Å": ["3.0779 0.0000 0.0000", "-1.5390 2.6655 0.0000", "0.0000 0.0000 10.0772"], "supercell_matrix": [[0, 4, 0], [2, -1, -1], [-5, -2, 0]], "nearest_image_Å": 12.3, "means_over_directions_in_r²SCAN": {"optical_permittivity": 6.64, "static_permittivity": 10.0, "mean_longitudinal_optical_phonon_meV": 121}, "masses_of_one_band_and_valley_in_HSE06": {"electron": {"density_of_states": 0.35, "harmonic_mean": 0.34}, "hole": {"density_of_states": 1.6, "harmonic_mean": 0.68}}}, "notes_on_the_results": {"notes_with_values_in_HSE06_unless_they_name_another_method": ["P_C–v_C(0) is never the lowest charge (a negative U), by at least 0.04 eV: +1 and -1 are equal at 2.24 eV from the valence band's edge, though their lowest states and its own aren't all on one kind of site.", "In HSE06 the range of the hole's barrier includes an extension from a point at which two orbitals seem to mix, which tends to be too high.", "In HSE06, DD-r²SCAN and r²SCAN the carrier changes its orbital on the defect between the minima. The curves keep to one orbital, so barriers beyond that change are less sure.", "In HISS the level stops moving along the line before it reaches the valence band. An excited state, which an extended curve may follow, or other motions could still take it there, so this doesn't show that holes are captured slowly.", "In HISS the carrier moves to other atoms on the way to the valence band, and the curves follow it. Its first orbital might still reach the band."]}, "run_times": ["HSE06 relaxation and search for lower electronic states in our DFT code, 3 runs (159 atoms): 22 to 36 s each on one H100.", "HSE06 in our DFT code: both charges' relaxations, the points of both curves, and the searches for lower electronic states (159 atoms): 151 s on one H100.", "HSE06 relaxation of the perfect supercell, and band edges in the primitive cell, in our DFT code (160 atoms): 12 s on one H200.", "HSE06 electron–phonon couplings with the band edges in our DFT code (159 atoms): 107 s on one H100.", "DD-r²SCAN in our DFT code: both charges' relaxations, the points of both curves, and the searches for lower electronic states (159 atoms): 270 s on one H100.", "DD-r²SCAN relaxation of the perfect supercell, and band edges in the primitive cell, in our DFT code (160 atoms): 15 s on one H100.", "HISS in our DFT code: both charges' relaxations, the points of both curves, and the searches for lower electronic states (159 atoms): 319 s on one H100.", "HISS relaxation of the perfect supercell, and band edges in the primitive cell, in our DFT code (160 atoms): 33 s on one H200.", "r²SCAN in our DFT code: both charges' relaxations, the points of both curves, and the searches for lower electronic states (159 atoms): 855 s on 32 vCPUs (AMD EPYC 9755).", "r²SCAN relaxation of the perfect supercell, and band edges in the primitive cell, in our DFT code (160 atoms): 17 s on 32 vCPUs (AMD EPYC)."]}